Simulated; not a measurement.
{"formula": "RbCuF5", "space_group": "P4/mmm", "property": "magnetic ground state among collinear orders", "method": {"name": "r²SCAN", "program": "dft", "known_error": "On insulators without a U in our tests, it told rightly whether a magnet has a net moment or is an antiferromagnet in 124 of 135, missed measured ordered moments by 0.4 μB on average, and gave an order to 9 of 22 that really have none. Its competing phases and elements may have used any of our builds. Put on one zero, their energies agreed within 0.13 meV per atom in nine of ten, but about one magnetic run in fifty ended in another state."}, "notes": ["The moments are spins alone, and a site's is that within a sphere whose radius is about 0.4 of its atom's shortest bond."], "caution": "Some of these results are doubtful; see the notes after them.", "values": {"magnetic_order": "antiferromagnetic", "kind_of_order_is_decided_in_this_method": true, "net_moment_μB_per_formula_unit": 0.0, "site_moments_μB": {"Cu": [0.37, -0.37]}, "list_of_orders": [{"order": "the ground state's order (spins opposed in all of the Cu–Cu pairs at 3.87 Å and all at 5.45 Å)", "energy_meV_per_magnetic_atom": -43}, {"order": "spins opposed in all of the Cu–Cu pairs at 3.87 Å and half at 5.45 Å", "energy_meV_per_magnetic_atom": -42}, {"order": "spins opposed in all of the Cu–Cu pairs at 3.87 Å and none at 5.45 Å", "energy_meV_per_magnetic_atom": -42}, {"order": "no moments", "energy_meV_per_magnetic_atom": 0}]}, "structure": {"cell": {"a": 5.45, "c": 3.869}, "sites": [["Rb", "1a", 0, 0, 0], ["Cu", "1d", 0.5, 0.5, 0.5], ["F", "1c", 0.5, 0.5, 0], ["F", "4k", 0.2718, 0.2718, 0.5]], "relaxed_in": "r²SCAN", "starting_structure": "a calculated one from the Alexandria database"}, "ground_state": {"method": "r²SCAN", "program": "dft", "energy_above_hull_meV_per_atom": 21}, "notes_on_the_results": {"notes": ["By their coarse meshes of k-points, the list's energies can be several meV off.", "Spins are opposed in all of the Cu–Cu pairs at 3.87 Å and in all at 5.45 Å. The spins form alternating (111) layers, 2.7 Å apart. The pairs that F bridges at over 140° are Cu–F–Cu at 3.87 Å (180°), all opposed.", "This is the lowest state found from nine collinear starts. The list's distances and energies, per Cu, are from rougher runs with fewer k-points, on the structure relaxed from parallel spins. With the full k-points, and relaxed only where that promised a gain, this state lies 37 meV per Cu below the state without moments. Relaxing this order promised next to no gain, so its structure is the one to which the parallel start relaxed. In the list, the state at 0 is a metal.", "Without a U, the gap in r²SCAN of a compound with moments on an open d shell can be several times too narrow."]}}